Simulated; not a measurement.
{"formula": "Sr2Pd2In3", "space_group": "C2/m", "property": "plasma frequency and Fermi velocity", "method": {"name": "r²SCAN", "program": "The DFT code and BoltzTraP2 26.3.1", "known_error": "In our tests on 28 metals, its plasma frequencies missed the measured ones by 13% in the median and were mostly too high, most of all in the magnets Fe and FeSn, at 1.7 and 2.6 times the measured."}, "notes": ["BoltzTraP2 interpolated the bands from 2360 irreducible k-points. The sums over the Fermi surface are at 300 K, without spin–orbit coupling. The plasma frequency is Drude's, unscreened. All electrons are taken to have one mean free path λ, which isn't calculated. Correlations that make electrons heavier are left out."], "structure": {"cell": {"a": 11.186, "b": 4.485, "c": 7.928, "beta": 117.32}, "sites": [["Sr", "4i", 0.3598, 0, 0.2268], ["Pd", "4i", 0.3714, 0, 0.7975], ["In", "2a", 0, 0, 0], ["In", "4i", 0.1427, 0, 0.4425]], "relaxed_in": "r²SCAN", "starting_structure": "a calculated one from the Alexandria database"}, "values": {"plasma_frequency_eV": 3.79, "rms_fermi_velocity_1e5_m_per_s": 5.48, "resistivity_times_mean_free_path_1e-16_ohm_m2": 21.3, "lowest_plasma_frequency_eV": 2.9, "highest_plasma_frequency_eV": 4.47, "resistivity_times_mean_free_path_along_best_axis_1e-16_ohm_m2": 16.7, "resistivity_times_mean_free_path_along_worst_axis_1e-16_ohm_m2": 31.8}, "ground_state": {"method": "r²SCAN", "program": "dft", "energy_above_hull_meV_per_atom": 33, "magnetic_order": "none"}, "notes_on_the_results": {"notes": ["The plasma frequency is 4.47 eV along b, 3.82 at 3° from the normal to the ab plane and 2.90 at 3° from a, with a root mean square of 3.79. On their own k-mesh, these sums have 0.46 states per eV and atom at the Fermi level.", "The resistivity times λ is 16.7 × 10⁻¹⁶ Ω m² along b, 20.2 normal to the ab plane and 31.8 along a, with a harmonic mean of 21.3."]}, "run_times": {"this_property": ["r²SCAN single point with band energies, 8 runs (7 atoms, 240 k-points): from 11 s (bands at 128 k-points) to 24 s (bands at 845 k-points) on 16 vCPUs (AMD EPYC), summing to 2.2 min.", "BoltzTraP2, band interpolation and Boltzmann transport, 4 runs (7 atoms, 5 bands): from 6 s (326 irreducible k-points) to 29 s (2,360 irreducible k-points) on 4 vCPUs (AMD EPYC), summing to 50 s.", "Together these used 39 vCPU-minutes."]}}